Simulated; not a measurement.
{"formula": "Ba2Co(OH)6", "space_group": "P2_1/c", "property": "band gap", "method": {"name": "HSE06, without phonons or spin–orbit coupling", "program": "dft", "known_error": "In our tests on 44 magnetic insulators of 3d metals, HSE06 missed the measured gap, mostly an edge of absorption, by 0.7 eV on average, and was usually too wide."}, "notes": ["Excitations within a partly filled d shell can absorb light far below this gap.", "The remaining notes are on the crystal's structure and ground state.", "r²SCAN+U can choose the wrong magnetic order, or give one to a crystal that really has none."], "values": {"band_gap_eV": 4.76, "gap_type": "direct", "valence_top_at": "Γ", "conduction_bottom_at": "Γ", "least_direct_gap_eV": 4.76, "sizes_of_the_largest_moments_within_atomic_spheres_μB": {"Co": 2.62}}, "structure": {"cell": {"a": 5.984, "b": 6.295, "c": 10.349, "beta": 124.94}, "sites": [["Ba", "4e", 0.2694, 0.0602, 0.7474], ["Co", "2a", 0, 0, 0], ["O", "4e", 0.1645, 0.0137, 0.2433], ["O", "4e", 0.2184, 0.7263, 0.0352], ["O", "4e", 0.3499, 0.2111, 0.0425], ["H", "4e", 0.2739, 0.1733, 0.4675], ["H", "4e", 0.3217, 0.5753, 0.8114], ["H", "4e", 0.3106, 0.7219, 0.9832]], "relaxed_in": "r²SCAN+U (U = 2.3 eV on Co)", "starting_structure": "a measured one from the Crystallography Open Database"}, "ground_state": {"method": "r²SCAN+U", "program": "dft", "energy_above_hull_meV_per_atom": 0, "band_gap_eV": 3.74, "magnetic_order": "antiferromagnetic"}, "run_times": {"this_property": ["HSE06 single point with band energies (30 atoms, 24 k-points, bands at 4 k-points, spin-polarised): 77 s on 16 vCPUs (AMD EPYC)."]}}